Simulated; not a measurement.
{"formula": "C14H12Br2N2Pb", "space_group": "C2/c", "property": "surface energy and band edges", "of": {"face": "(1 1 0)", "termination": "2 H, with C2H (out of C3NH) at 1.08 Å, half a plane of H at 1.30 Å, 3 C (out of C6H) at 1.72 Å, C3H (out of C6H) at 3.07 Å, half a plane of H at 3.42 Å, CN (out of C3NH) at 3.72 Å, 2 C at 3.88 Å, 2 H at 4.36 Å and N at 5.16 Å beneath it as cut"}, "method": {"name": "r²SCAN+rVV10 on a slab", "program": "dft"}, "notes": ["The cut isn't flat, but goes round some atoms.", "The cut breaks only long contacts, 5.3 H–Br (2.72 Å) per nm², for the two new faces together.", "The slab is bare and stoichiometric. A learned potential (PET-OMat) chose its cut and starting positions, from which r²SCAN+rVV10 relaxed it.", "The values leave out spin–orbit coupling.", "The remaining notes are on the crystal's structure and ground state.", "Without spin–orbit coupling, the gap in r²SCAN+rVV10 of a halide of Tl or Pb is typically about 10% too narrow."], "caution": "Some of these results are doubtful; see the notes after them.", "values": {"surface_energy_J_per_m2": null, "ionisation_energy_eV": null, "electron_affinity_eV": null}, "structure": {"cell": {"a": 18.431, "b": 11.809, "c": 7.31, "beta": 111.96}, "sites": [["N", "8f", 0.0743, 0.2886, 0.3972], ["H", "8f", 0.0653, 0.3234, 0.8829], ["H", "8f", 0.1588, 0.137, 0.7072], ["H", "8f", 0.178, 0.4288, 0.1065], ["H", "8f", 0.1772, 0.12, 0.4886], ["H", "8f", 0.2426, 0.3864, 0.7334], ["H", "8f", 0.2464, 0.191, 0.694], ["Pb", "4e", 0, 0.1024, 0.25], ["C", "8f", 0.036, 0.4024, 0.8228], ["C", "8f", 0.0383, 0.3883, 0.3268], ["C", "8f", 0.0743, 0.4937, 0.3995], ["C", "8f", 0.1455, 0.2887, 0.5381], ["C", "8f", 0.1492, 0.4916, 0.5489], ["C", "8f", 0.1842, 0.1779, 0.6105], ["C", "8f", 0.1846, 0.3901, 0.6186], ["Br", "8f", 0.0997, 0.106, 0.009]], "relaxed_in": "r²SCAN+rVV10", "starting_structure": "a measured one from the Crystallography Open Database", "slab": {"atoms": 124, "thickness_A": 19.4, "surface_cell": {"a": 7.31, "b": 11.08, "gamma": 110.4}}}, "ground_state": {"method": "r²SCAN+rVV10", "program": "dft", "energy_above_hull_meV_per_atom": 142, "magnetic_order": "none"}, "notes_on_the_results": {"notes": ["More than 3.5 Å below the face, neighbouring atoms move 1.4 Å against each other as the slab relaxes, so it may no longer be a piece of this crystal. So its figures are unreliable, and none is given as a value."], "on_the_method": {"known_error": "None applies, since it gives no value."}}, "run_times": {"this_property": ["The learned potential PET-OMat, first guess at the structure, which DFT may not use (62 atoms): 24 s on 4 vCPUs (Intel Xeon).", "The learned potential PET-OMat, screening and relaxations of candidate slabs, 4 runs: from 5.5 min (at most 128 atoms, 1 face) to 28 min (at most 200 atoms, 7 faces) on 16 vCPUs, summing to 59 min.", "r²SCAN+rVV10 relaxation in a fixed cell, 5 runs (cell with vacuum): from 66 s (124 atoms, 6 k-points, 11 steps) to 3.0 min (186 atoms, 4 k-points, 16 steps) on 16 vCPUs (AMD EPYC), summing to 9.8 min.", "r²SCAN+rVV10 single point, 9 runs: from 6 s (62 atoms, 18 k-points) to 31 s (186 atoms, 4 k-points, cell with vacuum) on 16 vCPUs, summing to 2.9 min.", "r²SCAN+rVV10 single point with band energies, 3 runs: from 7 s (62 atoms, 12 k-points, bands at 1 k-point) to 84 s (186 atoms, 4 k-points, bands at 14 k-points, cell with vacuum) on 16 vCPUs (AMD EPYC), summing to 99 s.", "HSE06 single point (62 atoms, 12 k-points): 19 s on 32 vCPUs (AMD EPYC).", "HSE06 single point (124 atoms, 4 k-points, cell with vacuum): 2.8 min on 16 vCPUs (AMD EPYC).", "Together these used 21 vCPU-hours.", "These runs were for 4 cuts of its faces together."]}}